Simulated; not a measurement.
{"material": "amorphous TiO₂", "defect": "Sc in place of Ti", "method": "These results are calculated by density functional theory, in the hybrid HSE06 unless a key names another functional. The film is modelled by 6 periodic cells, with no surface, which were chosen from 8 for a low energy and a wide gap. First the learned potential PET-MAD-S 1.6 quenched them from the melt at about 50 K/ps, with springs to keep hot anions from pairing. r²SCAN then aged each by keeping whichever of over 100 local disturbances lowered it, and r²SCAN+rVV10 relaxed it to zero stress. Plain r²SCAN then relaxed its atoms once more. Each site is a random Ti atom of a cell. The film only relaxes about the defect, and isn't melted or annealed with it, so an impurity that was there during growth may be bonded otherwise. Our plane-wave PAW DFT code relaxed each charge at fixed volume and spin, first in r²SCAN (500 eV) from distorted starts and from the neighbouring charges' structures, and then in HSE06 (450 eV) from the best of those, at Γ. Spin–orbit coupling and zero-point motion are left out. Charged cells have Kumagai and Oba's correction, and vertical levels that of Gake et al., both in our own code, with the film's dielectric constants from perturbation theory in r²SCAN, at Γ in one to three of its cells.", "known_error": "In our tests, mostly on vacancies, H and main-group guests in oxides and nitrides, a site's thermodynamic level in HSE06 moved by 0.05 eV in VASP at the same structures (root mean square), by 0.2 in a cell four times as large, and by 0.2 with 60% more starts, which moved a mean of six sites by 0.1. Most hardly moved, and a few by 1 eV or more. Those starts moved HSE06's vertical levels by 0.4 eV, and formation energies in both HSE06 and r²SCAN by 0.2, apart from two sites in Si₃N₄. Where we compared them, HSE06's gaps of such cells lay from about 1.5 eV under measured ones (SiO₂ and AlN) to about 1 over (Nb₂O₅), so whether a level near an edge is in a real film's gap isn't settled.", "check_against_measurements": "In HSE06, eleven vertical levels in amorphous oxides were 0.9 eV from measured absorption, photoemission and detrapping energies (root mean square), which misses our bar of 0.6, though an absorption also has the attraction that these leave out. The error in a change was 1.2 eV, against 2.1 for predicting none. HSE06's thermodynamic levels in two silicate glasses failed against redox potentials in melts: under 80% of pairs were in order, and changes were worse than predicting none. A melt compensates each charge and these cells don't, and the errors follow the defect's charge, by about 1 eV for each unit.", "definitions": "A level is the Fermi level at which two relaxed charges are equal in energy, whatever barrier lies between them. A vertical level keeps the atoms of its first charge, and has no attraction between electron and hole. Each method's edges are its own highest filled and lowest empty levels of the same cell with nothing added. They can be tail states, and they and the film's own traps can lie on the miscoordinated atoms that a fast quench leaves. U is the level at which a charge gains an electron less that at which it loses one. It is given only at sites where every carrier is on or beside the defect, and the spin on the Sc changes in both steps with no bond between anions made or broken, so its mean needn't be the difference of the mean levels. A carrier counts as spread if under about half of it lies in a sphere of 15 atoms' volume. So small a cell can't hold a shallow, hydrogen-like state. A state with no unpaired electron is spin-restricted. Each method has its own state of each charge, which is the lowest that it found, except that one with a spread carrier has to be 0.7 eV lower to count, and one with a carrier trapped elsewhere 0.5 eV. Charges that weren't tried can be lower, as the film itself can trap further carriers. A bond is any contact within 0.45 Å of the covalent radii's sum that no third atom bridges at over 80°. Formation energies have the Fermi level at the method's own valence edge, and exchange atoms with hcp Sc and ω-Ti. They leave out what the glass itself gained, where undoing the defect shows a gain. If the Sc held all the change, its formal valence would be the charge plus 4. An atom's spin or share is that in its Voronoi cell.", "charges_tried": ["0", "−1"], "site": "5 of 6", "place_angstrom": [2.07, 7.3, 9.3], "bonds_of_the_Ti_that_was_there_in_r2scan": "O at 1.81, O at 1.92, O at 1.93, O at 1.94, O at 1.98, O at 2.18 Å", "the_host_cells_atoms_by_number_of_bonds_in_r2scan": {"O": {"2": 16, "3": 49, "4": 7}, "Ti": {"5": 12, "6": 21, "7": 3}}, "structure_before_relaxing_made_from_the_r2scan_host": {"lattice_angstrom": [[10.598, 0.088, -0.123], [0.089, 10.547, -0.091], [-0.128, -0.089, 11.126]], "positions_angstrom": {"O1": [3.13, 9.48, 5.54], "O2": [3.75, 8.34, 9.42], "O3": [0.63, 1.91, 8.08], "O4": [7.34, 2.26, 3.4], "O5": [7.53, 2.37, 9.15], "O6": [6.27, 10.16, 5.37], "O7": [8.81, 9.53, 0.02], "O8": [8.12, 7.13, 4.63], "O9": [8.92, 0.26, 5.01], "O10": [9.63, 1.46, 10.42], "O11": [5.44, 4.07, 9.72], "O12": [1.95, 5.38, 2.14], "O13": [6.67, 7.08, 6.96], "O14": [5.39, 8.2, 3.67], "O15": [3.64, 4.04, 0.66], "O16": [0.79, 0.66, 3.8], "O17": [9.02, 5.43, 6.49], "O18": [6.1, 1.52, 6.97], "O19": [10.34, 7.64, 5.94], "O20": [7.91, 5.31, 10.35], "O21": [2.17, 3.1, 3.22], "O22": [5.11, 6.12, 11.08], "O23": [2.23, 6.89, 5.01], "O24": [5.13, 3.42, 3.04], "O25": [3.52, 4.98, 4.67], "O26": [7.21, 5.79, 2.03], "O27": [8.35, 9.03, 6.47], "O28": [0.64, 10.0, 6.58], "O29": [6.01, 10.56, 2.42], "O30": [3.5, 0.93, 7.66], "O31": [9.66, 4.08, 8.82], "O32": [0.9, 4.98, 6.38], "O33": [2.56, 6.31, 10.87], "O34": [4.18, 6.16, 2.51], "O35": [1.37, 2.35, 0.89], "O36": [4.38, 1.67, 1.07], "O37": [5.25, 1.43, 9.38], "O38": [9.12, 7.21, 8.45], "O39": [0.69, 5.95, 9.11], "O40": [3.6, 5.98, 8.48], "O41": [7.16, 1.04, 0.64], "O42": [3.0, 0.09, 2.86], "O43": [9.89, 7.13, 0.0], "O44": [0.43, 8.78, 4.14], "O45": [6.05, 5.76, 4.3], "O46": [0.76, 10.27, 1.14], "O47": [2.78, 3.23, 9.5], "O48": [1.81, 7.35, 7.38], "O49": [5.58, 9.85, 10.35], "O50": [8.08, 4.43, 4.51], "O51": [7.53, 10.13, 8.44], "O52": [6.28, 7.63, 9.26], "O53": [3.29, 3.84, 7.0], "O54": [4.33, 6.8, 6.23], "O55": [10.52, 4.6, 0.42], "O56": [8.95, 1.49, 7.19], "O57": [2.75, 0.55, 10.2], "O58": [6.61, 8.27, 1.22], "O59": [4.0, 8.55, 0.94], "O60": [9.91, 2.73, 2.27], "O61": [2.97, 8.24, 3.13], "O62": [1.12, 8.0, 1.58], "O63": [0.93, 8.61, 9.83], "O64": [8.27, 8.79, 3.0], "O65": [1.73, 1.91, 5.9], "O66": [6.5, 4.29, 7.0], "O67": [9.08, 0.44, 2.24], "O68": [4.9, 9.3, 7.54], "O69": [9.97, 2.68, 5.0], "O70": [6.81, 3.5, 1.24], "O71": [4.1, 1.34, 4.84], "O72": [-0.13, 4.94, 3.57], "Ti73": [7.53, 0.26, 6.55], "Ti74": [-0.62, 4.42, 5.19], "Ti75": [2.81, 5.58, 6.51], "Ti76": [0.62, 4.04, 2.14], "Ti77": [2.39, 1.54, 4.17], "Ti78": [2.83, 2.16, 11.14], "Ti79": [10.36, 1.41, 0.96], "Ti80": [6.63, 4.93, 0.08], "Ti81": [4.56, 0.14, 6.1], "Ti82": [7.0, 7.32, 3.13], "Ti83": [5.91, 1.85, 1.92], "Ti84": [4.88, 7.5, 7.9], "Ti85": [9.0, 1.65, 3.63], "Ti86": [9.2, 8.66, 4.8], "Ti87": [9.77, 5.48, 10.18], "Ti88": [9.52, 2.36, 8.8], "Ti89": [4.16, 10.36, 9.14], "Ti90": [2.43, 2.4, 7.66], "Ti91": [1.58, 8.54, 5.8], "Ti92": [3.72, 4.79, 10.17], "Ti93": [6.8, 0.66, 9.95], "Ti94": [6.84, 4.29, 3.14], "Ti95": [7.78, 9.87, 1.47], "Ti96": [1.46, 9.57, 2.8], "Ti97": [2.67, 6.98, 1.54], "Ti98": [10.57, 8.75, 0.02], "Ti99": [10.46, 6.39, 7.28], "Ti100": [7.19, 5.58, 5.88], "Ti101": [4.5, 9.42, 2.48], "Ti102": [0.01, 1.09, 6.36], "Ti103": [7.72, 8.19, 8.07], "Ti104": [3.97, 6.92, 4.31], "Ti105": [6.11, 2.94, 8.19], "Ti106": [3.55, 4.41, 2.94], "Ti107": [5.35, 7.99, 10.91], "Sc108": [2.07, 7.3, 9.3]}}, "gap_in_hse06_ev": 4.22, "gap_in_r2scan_ev": 2.98, "levels": [{"charges": "0/−1", "above_valence_edge_in_hse06_ev": 1.25, "below_conduction_edge_in_hse06_ev": 2.96, "above_valence_edge_in_r2scan_ev": 0.48, "notes_on_hse06": ["Here a carrier lies mainly on the film's atoms beyond the defect's first neighbours at charge 0, in a trap that the film has anyway or that the defect made."]}], "states_in_hse06": [{"charge": "0", "unpaired_electrons": 1, "carriers": "some trapped elsewhere in the film", "lowest_of_the_charges_tried_at_fermi_levels": "below 1.25 eV", "formation_energy_in_r2scan_ev": 1.35, "bonds_of_the_added_Sc": "O at 1.98, O at 2.02, O at 2.06, O at 2.08, O at 2.09, O at 2.27 Å", "atoms_with_most_spin": [{"atom": "O6", "spin": 0.89, "from_the_added_atom_angstrom": 6.5, "bonds": "Ti at 2.00, Ti at 2.05 Å"}], "other_minima": [{"uncorrected_energy_over_this_in_hse06_ev": 0.47, "unpaired_electrons": 1}, {"uncorrected_energy_over_this_in_hse06_ev": 1.03, "unpaired_electrons": 1, "carriers": "on or beside the defect"}], "unpaired_electrons_tried_in_either_method": [1], "starts": {"HSE06": 4, "r²SCAN": 9}, "largest_force_ev_per_angstrom": 0.024, "relaxed_positions_of_atoms_that_moved_over_0.15_angstrom": {"O6": [6.22, 10.31, 5.3], "O18": [6.35, 1.65, 6.94], "O27": [8.06, 9.05, 6.31], "O31": [9.71, 3.98, 8.95], "O37": [5.38, 1.4, 9.3], "O38": [9.05, 7.34, 8.34], "O39": [0.53, 5.96, 9.1], "O48": [1.68, 7.28, 7.3], "O63": [0.71, 8.75, 9.88], "Ti73": [7.63, 0.38, 6.65], "Ti81": [4.28, -0.07, 6.12], "Ti91": [1.38, 8.42, 5.76]}}, {"charge": "−1", "unpaired_electrons": 0, "lowest_of_the_charges_tried_at_fermi_levels": "above 1.25 eV", "formation_energy_in_r2scan_ev": 1.83, "correction_included_in_hse06_ev": 0.02, "bonds_of_the_added_Sc": "O at 1.98, O at 2.02, O at 2.06, O at 2.07, O at 2.08, O at 2.26 Å", "unpaired_electrons_tried_in_either_method": [0], "starts": {"HSE06": 1, "r²SCAN": 8}, "largest_force_ev_per_angstrom": 0.038, "relaxed_positions_of_atoms_that_moved_over_0.15_angstrom": {"O6": [6.2, 10.2, 5.51], "O18": [6.4, 1.74, 6.94], "O58": [6.47, 8.35, 1.31], "O63": [0.72, 8.73, 9.87], "Ti81": [4.37, -0.02, 6.07], "Ti91": [1.47, 8.44, 5.76]}}]}